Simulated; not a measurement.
{"formula": "Zn2PN3", "space_group": "Cmc2_1", "property": "spontaneous polarisation and its reversal", "method": {"name": "r²SCAN, by the Berry phase along a path from a relaxed non-polar structure, at 0 K", "program": "The DFT code, with our own scripts for that structure, the path, the branch and the barrier", "known_error": "No measurement tests this route's polarisation, but those of 22 ferroelectric phases were typically 28% from the measured ones in our tests."}, "notes": ["The polarisation by this route is the change from the reference, a non-polar structure halfway to the reversed crystal, on the one branch that the Berry phase follows over 7 points of a path from there to the crystal, which are interpolated and not relaxed. It is the charge that this route carries, and one that moves other atoms, or turns whole molecules, can give another size or the opposite sign.", "The reference was relaxed with its symmetry held, and is given with its own axes, origin and order of sites.", "The shifts of the crystal's sites run from the reference to the crystal, and are measured from the mean of the N atoms.", "The reference is the top of the path. Another route could be easier.", "The ideal field comes from the path's steepest slope of the energy against the polarisation, with the whole crystal turning over at once. Real crystals switch at far lower fields, by moving the walls between domains, if they don't break down first.", "The remaining notes are on the crystal's structure and ground state.", "The gap in r²SCAN is typically 20 to 30% too narrow, by our tests."], "caution": "Some of these results are doubtful; see the notes after them.", "values": {"spontaneous_polarisation_μC_per_cm2": null, "switching_barrier_upper_bound_meV_per_atom": 220, "polar_well_depth_upper_bound_meV_per_atom": 220, "ideal_switching_field_upper_bound_MV_per_cm": 55.4, "polarisation_by_this_route_μC_per_cm2": 127, "its_components_along_the_axes_μC_per_cm2": {"c": 127}, "quanta_between_branches_μC_per_cm2": {"c": 63.1}, "shifts_along_the_polarisation_Å": {"Zn": 0.59, "P": 0.52, "N1": -0.23, "N2": 0.12}, "reference_band_gap_eV": 2.77, "reference_energy_above_the_crystal_meV_per_atom": 220, "reference_structure": {"space_group": "Cmcm", "cell": {"a": 9.373, "b": 5.422, "c": 5.752}, "sites": [["Zn", "8g", 0.1661, 0.1654, 0.25], ["P", "4c", 0, 0.664, 0.25], ["N", "4c", 0, 0.3751, 0.25], ["N", "8g", 0.1452, 0.8101, 0.25]]}}, "structure": {"cell": {"a": 9.329, "b": 5.448, "c": 4.931}, "sites": [["Zn", "8b", 0.1649, 0.1593, 0], ["P", "4a", 0, 0.3401, 0.4871], ["N", "4a", 0, 0.3811, 0.8335], ["N", "8b", 0.1445, 0.1958, 0.4043]], "relaxed_in": "r²SCAN", "starting_structure": "a calculated one from the Materials Project"}, "ground_state": {"method": "r²SCAN", "program": "dft", "energy_above_hull_meV_per_atom": 0, "magnetic_order": "none"}, "notes_on_the_results": {"notes": ["The polarisation is given as this route's and not as the crystal's, since the route breaks covalent bonds of N and P, and so doesn't show that a field could reverse the crystal.", "The path has a gap at every point that was calculated."]}, "run_times": {"this_property": ["r²SCAN relaxation, 2 runs (12 atoms): 12 s (60 k-points, 4 steps) and 41 s (72 k-points, 17 steps) on 4 vCPUs (AMD EPYC).", "r²SCAN relaxation (12 atoms, 256 k-points, 2 steps): 13 s on 16 vCPUs (AMD EPYC).", "r²SCAN single point with band energies, 2 runs (12 atoms, 60 k-points): 6 s (bands at 11 k-points) and 9 s (bands at 92 k-points) on 4 vCPUs (AMD EPYC).", "r²SCAN single point with Berry-phase polarisation, 7 runs (12 atoms, 5×5×5 k-mesh): 11 to 15 s each on 4 vCPUs (AMD EPYC), summing to 96 s.", "Together these used 14 vCPU-minutes."]}}